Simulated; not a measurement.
{"formula": "LuTaO4", "space_group": "I4_1/a", "property": "point defect", "of": {"defect": "Lu on Ta's site"}, "method": {"name": "HSE06 supercell at one k-point, with the atoms held where r²SCAN left them after a search in PBEsol, and corrected for its size", "program": "VASP 6.6.1, with our DFT code for the band gap and the permittivities, and pydefect 0.10.1 for the correction"}, "notes": ["Charges from 0 to −2 were calculated, in a supercell of 60 atoms whose images lie 9.7 Å apart. There, at one mean-value k-point, away from Γ, VASP relaxed ten defect structures with PBEsol, and then, with r²SCAN, the best at each charge that the defect held. A relaxation stops, often at its first step in the second functional, once it is predicted to gain under 4 meV more in the first or 8 meV in the second, and that gain is counted. One that runs out of steps may have up to 50 meV left. The size correction (after Kumagai and Oba) uses a static permittivity of 16 to 25 by axis.", "This Lu has no valence electron left to give once the defect's charge is −2, so at 0 the further holes are on the host's atoms. Only the nearest neighbours are listed, so longer bonds may be left out.", "In such a compound of Ta, HSE06's gap may be too wide as well as too narrow, and the levels' depths err with it.", "The remaining notes are on the crystal's structure and ground state.", "In a wide-gap oxide of Ti, V, Nb, Ta, Mo or W, the gap in r²SCAN is typically 0 to 15% below the measured edge of absorption, by our tests."], "caution": "Some of these results are doubtful; see the notes after them.", "structure": {"origin_choice": 2, "cell": {"a": 5.134, "c": 10.794}, "sites": [["Lu", "4a", 0, 0.25, 0.125], ["Ta", "4b", 0, 0.25, 0.625], ["O", "16f", 0.1848, 0.0007, 0.2834]], "relaxed_in": "r²SCAN", "starting_structure": "a guess, made by putting other elements into another crystal's structure, and relaxing or resizing it with learned potentials"}, "values": {"host_band_gap_eV": 6.01, "stable_charges": [0, -2], "further_charges_may_be_stable": true, "transition_levels": [{"charges": "0/-2", "above_valence_band_eV": 1.13, "below_conduction_band_eV": 4.88}]}, "ground_state": {"method": "r²SCAN", "program": "our DFT code", "energy_above_hull_meV_per_atom": 14, "magnetic_order": "none"}, "notes_on_the_results": {"notes": ["VASP then ran HSE06 on four of the defect's structures and on the perfect cell, with the atoms held. Those are the states that were stable in r²SCAN or might become so, and the hybrid hasn't tested any other charge. The valence-band top is the perfect cell's highest level, moved by r²SCAN's step from its k-point to the true top, and the gap of 6.0 eV is HSE06's by our DFT code. These values leave out spin–orbit coupling, which narrows the ground state's gap by 0.05 eV.", "As the Fermi level rises through the gap, the defect's charge goes from 0 to −2. (0/−2) lies 1.13 eV above the valence-band top and 4.88 eV below the conduction-band bottom. It takes more than one electron at once (negative U), and there the charge −1 lies 0.22 eV higher. No positive state was found to be stable in the gap.", "Counting from the valence-band top, the study from r²SCAN's energies, in the same gap, has (0/−1) at 0.93 eV; (−1/−2) at 1.09 eV.", "At a charge of −2, it has 4 O at 2.12 Å, where Ta had 4 O at 1.88 Å. At a charge of 0, it has 6 O at 2.08 to 2.42 Å, where Ta had 4 O at 1.88 Å, and lies 0.3 Å off the site, and one O atom has moved 1.1 Å off its site, and two O have formed a bond of 1.50 Å.", "At a charge of 0, HSE06 leaves a force of 1.2 eV/Å, net of any in the perfect cell, on an atom, so that state might gain up to some tenths of an eV by relaxing.", "No run was made at a positive charge, since the search stops where PBEsol shows no level of the defect's own for more holes, so such a state isn't ruled out.", "The remaining notes are on the crystal's structure and ground state.", "The crystal lies 14 meV per atom above another structure of this formula, one from the Materials Project in space group P2/c."], "on_the_method": {"known_error": "This sort of defect wasn't checked systematically, but donors' levels deeper than 0.1 eV were 0.3 eV from measured ones on average, and anion vacancies' 0.5 eV."}}, "run_times": {"this_property": ["Our DFT code, r²SCAN single point (12 atoms, 75 k-points): 9 s on 4 vCPUs (Intel Xeon).", "Our DFT code, HSE06 single point with band energies (12 atoms, 32 k-points, bands at 2 k-points): 15 s on 16 vCPUs (AMD EPYC).", "Our DFT code, r²SCAN single point with band energies (12 atoms, 128 k-points, bands at 4 k-points): 12 s on 4 vCPUs (Intel Xeon).", "Our DFT code, r²SCAN DFPT Γ-point phonons, permittivity and Born charges with their ground state (12 atoms, 75 k-points, further k-points of its own for the field's response): 17 s on 16 vCPUs (AMD EPYC).", "pydefect, finite-size charge corrections, 19 runs: 2 to 4 s each on 4 vCPUs, summing to 46 s.", "Its runs, timed or not, include those on the perfect crystal, and the semilocal search for the defect's structures."]}}